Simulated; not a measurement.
{"material": "amorphous Ti₇₆La₂₄ oxide", "family": "optical oxide films and glasses", "design": {"base": "Ti", "second": "La", "second_percent": 24, "third": null, "third_percent": 0, "fourth": null, "fourth_percent": 0}, "nominal_atomic_percent": {"La": 8.33, "O": 65.28, "Ti": 26.39}, "method": "One cell of this glass, which learned potentials quenched from the melt and DFT then relaxed. One cell's values scatter about the glass's. Springs kept the hot anions from pairing. So fast a quench leaves more disorder than a real glass has, and the composition may really crystallise or unmix. VASP then calculated the cells in r²SCAN+rVV10 at one k-point, without spin. A cell counts as relaxed if no force is over 0.15 eV/Å. A learned potential proposes how the ions follow a strain or a field, and directions in which it slides are pinned. That can leave one cell's modulus a fifth too high. The moduli are Voigt's averages, an upper bound. Neighbours are counted within 1.32 times the cation's usual distance to its three nearest anions, and their means are over the cations. The mean bond length averages each kind of bond's median. The formation energy is from the elements' crystals and molecules, whose runs had their own cutoff and k-meshes, with no correction. The electrons' responses are plain r²SCAN's. The spectrum is of independent electrons on a finer mesh, with the empty bands raised by HSE06's shift. Tauc's line is fitted where α is 30,000 to 200,000 per cm, and no gap is given where it ends well below the cells' lowest transitions. The index is at 633 nm, from ε∞ in a finite field, with that spectrum's dispersion.", "check_against_measurements": {"summary": "Against measurements on dense films and bulk glasses of oxides and oxynitrides, this method's mean error, and its root-mean-square error in a change, were: density 1% low and 5% (45 cases); Young's modulus 18% low and 21% (29 cases); index 1% high and 3% (34 cases); dielectric constant κ 3% low and 37% (76 cases); Tauc gap 13% low and 23% (31 cases, and 1 with no value). Over amorphous materials of all sorts, they were 1% high and 2% for 50 bond lengths, and 1% high and 13% for 53 coordination numbers. No formation energy or thermal conductivity was compared.", "properties": {"density": {"bar": "met", "least_change_taken_as_resolved": "12%"}, "Young's modulus": {"bar": "missed, with an error in a change of 21% (23% among films), against a bar of 11% and 64% for predicting no change", "least_change_taken_as_resolved": "26%"}, "refractive index": {"bar": "missed, with an error in a change of 4.1% among films, against a bar of 3.5% and 19% for predicting no change", "least_change_taken_as_resolved": "7%"}, "dielectric constant κ": {"bar": "missed, with an error in a change of 37% (45% among films), against a bar of 15% and 90% for predicting no change", "least_change_taken_as_resolved": "57%"}, "Tauc gap": {"bar": "missed, with an error in a change of 23%, against a bar of 9% and 39% for predicting no change", "least_change_taken_as_resolved": "26%"}, "mean bond length": {"bar": "missed, with an error in a change of 2.7% among films, against a bar of 2% and 22% for predicting no change", "least_change_taken_as_resolved": "4%"}, "mean coordination number": {"bar": "missed, with an error in a change of 13% (15% among films), against a bar of 10% and 69% for predicting no change", "least_change_taken_as_resolved": "17%"}}}, "atoms_in_the_cell": {"La": 8, "O": 64, "Ti": 26}, "density_g_per_cm3": 4.611, "youngs_modulus_gpa": 108.831, "mean_coordination": 6.029, "mean_bond_length_angstrom": 2.1, "formation_energy_ev_per_atom": -3.451, "static_dielectric_constant": 24.356, "refractive_index": 2.277, "tauc_gap_ev": 4.24, "bulk_modulus_gpa": 94.449, "shear_modulus_gpa": 41.603, "electronic_dielectric_constant": 4.922, "hse06_gap_between_levels_at_gamma_ev": 4.171, "failures": [], "structure_from_the_learned_potential": {"cubic_cell_side_angstrom": 10.673, "positions_angstrom": {"La": [[0.99, 1.629, 5.816], [9.351, 3.588, 2.619], [4.951, 0.401, 6.816], [9.403, 5.771, 8.239], [5.976, 7.059, 7.874], [3.333, 4.281, 6.975], [7.077, 7.167, 1.551], [3.55, 1.87, 10.145]], "O": [[5.896, 8.802, 6.038], [1.94, 9.22, 9.841], [9.665, 10.372, 2.508], [1.426, 7.989, 1.472], [3.948, 8.121, 8.498], [3.065, 6.508, 2.776], [6.065, 2.313, 2.145], [10.3, 9.584, 0.041], [6.596, 3.619, 6.589], [8.679, 7.569, 10.554], [3.043, 7.874, 5.229], [4.04, 8.368, 0.622], [0.236, 5.244, 1.585], [1.991, 3.541, 9.651], [2.569, 4.72, 1.272], [0.349, 6.731, 9.916], [7.368, 5.03, 8.992], [8.349, 1.959, 1.248], [7.254, 2.063, 9.311], [10.233, 7.026, 6.257], [3.199, 9.598, 2.947], [3.951, 10.645, 8.866], [5.056, 4.357, 3.421], [4.873, 5.075, 8.471], [5.097, 5.866, 5.716], [0.119, 5.789, 4.103], [9.325, 10.169, 8.307], [7.907, 10.543, 0.076], [9.485, 7.582, 2.345], [7.195, 9.959, 3.663], [2.069, 0.451, 0.912], [1.199, 3.33, 3.421], [8.914, 1.627, 4.386], [5.576, 3.214, 10.597], [10.119, 1.29, 9.744], [6.361, 8.079, 10.131], [5.309, 0.277, 0.365], [1.924, 6.46, 7.305], [10.147, 10.46, 5.802], [2.469, 5.406, 4.85], [1.252, 0.491, 3.746], [3.424, 2.594, 5.187], [7.882, 3.896, 4.439], [5.875, 1.641, 4.746], [8.417, 8.013, 7.964], [7.747, 6.634, 4.053], [1.419, 1.093, 8.306], [4.593, 2.492, 8.065], [8.711, 8.689, 5.098], [2.738, 10.536, 5.811], [7.485, 4.811, 1.69], [9.532, 2.52, 7.514], [7.478, 0.978, 6.748], [7.708, 6.006, 6.533], [10.313, 4.175, 9.778], [1.071, 3.568, 7.192], [2.679, 6.262, 9.998], [0.71, 8.32, 4.474], [6.415, 9.864, 8.587], [5.453, 7.604, 3.497], [3.438, 2.175, 2.356], [5.173, 5.788, 0.948], [0.744, 8.876, 7.755], [0.12, 2.016, 1.513]], "Ti": [[0.457, 2.8, 8.771], [1.365, 6.797, 5.545], [6.114, 3.764, 8.703], [9.577, 7.19, 4.123], [1.633, 5.04, 2.955], [0.584, 10.28, 9.081], [1.158, 5.034, 10.6], [8.971, 10.479, 4.132], [9.588, 0.635, 0.869], [2.57, 9.345, 1.231], [5.005, 9.538, 9.803], [4.094, 6.678, 4.34], [6.791, 8.46, 4.589], [3.553, 6.483, 0.964], [6.855, 5.132, 5.341], [6.706, 1.519, 0.471], [7.95, 9.05, 9.529], [7.402, 2.293, 5.439], [2.196, 9.536, 4.438], [8.534, 1.265, 8.279], [1.669, 1.607, 2.412], [4.539, 2.599, 3.774], [9.761, 8.906, 6.803], [10.395, 7.835, 0.665], [5.87, 4.088, 1.659], [2.246, 7.675, 8.748]]}}, "structure_relaxed_by_dft": {"cubic_cell_side_angstrom": 10.677, "positions_angstrom": {"La": [[0.978, 1.645, 5.783], [9.348, 3.58, 2.636], [4.948, 0.399, 6.814], [9.413, 5.763, 8.215], [5.984, 7.055, 7.889], [3.342, 4.28, 6.951], [7.082, 7.168, 1.562], [3.566, 1.87, 10.142]], "O": [[5.88, 8.813, 6.04], [1.938, 9.206, 9.844], [9.618, 10.381, 2.495], [1.39, 8.07, 1.521], [3.929, 8.103, 8.504], [3.055, 6.518, 2.758], [6.058, 2.314, 2.145], [10.345, 9.645, 0.061], [6.609, 3.645, 6.612], [8.667, 7.696, 10.588], [3.039, 7.868, 5.221], [4.026, 8.343, 0.62], [0.241, 5.211, 1.604], [1.973, 3.512, 9.694], [2.569, 4.7, 1.286], [0.303, 6.736, 9.966], [7.374, 5.039, 8.971], [8.347, 1.974, 1.234], [7.248, 2.074, 9.295], [10.215, 7.017, 6.231], [3.241, 9.596, 2.961], [3.933, 10.647, 8.873], [5.069, 4.355, 3.426], [4.863, 5.076, 8.483], [5.101, 5.876, 5.71], [0.148, 5.79, 4.109], [9.328, 10.176, 8.302], [7.927, 10.598, 0.001], [9.494, 7.558, 2.357], [7.193, 9.98, 3.697], [2.104, 0.455, 0.909], [1.187, 3.298, 3.454], [8.951, 1.635, 4.403], [5.601, 3.214, 10.601], [10.128, 1.318, 9.734], [6.345, 8.083, 10.133], [5.324, 0.268, 0.343], [1.9, 6.456, 7.291], [10.145, 10.462, 5.816], [2.493, 5.402, 4.83], [1.231, 0.46, 3.722], [3.464, 2.581, 5.19], [7.926, 3.906, 4.483], [5.927, 1.661, 4.755], [8.422, 8.011, 7.974], [7.744, 6.637, 4.04], [1.425, 1.076, 8.301], [4.618, 2.491, 8.063], [8.705, 8.682, 5.106], [2.729, 10.539, 5.8], [7.493, 4.819, 1.703], [9.541, 2.536, 7.499], [7.491, 0.969, 6.77], [7.705, 6.035, 6.525], [10.323, 4.186, 9.753], [1.101, 3.557, 7.189], [2.641, 6.245, 10.012], [0.698, 8.331, 4.504], [6.374, 9.83, 8.564], [5.456, 7.616, 3.488], [3.442, 2.185, 2.361], [5.181, 5.781, 0.942], [0.729, 8.857, 7.77], [0.129, 2.001, 1.507]], "Ti": [[0.477, 2.793, 8.77], [1.354, 6.791, 5.534], [6.11, 3.77, 8.688], [9.57, 7.173, 4.142], [1.658, 5.006, 2.971], [0.586, 10.279, 9.089], [1.133, 5.026, 10.624], [8.971, 10.485, 4.144], [9.598, 0.645, 0.861], [2.591, 9.361, 1.255], [4.976, 9.524, 9.808], [4.095, 6.684, 4.33], [6.786, 8.463, 4.599], [3.553, 6.467, 0.959], [6.859, 5.134, 5.344], [6.715, 1.531, 0.45], [7.921, 9.074, 9.501], [7.441, 2.297, 5.474], [2.196, 9.533, 4.435], [8.556, 1.28, 8.298], [1.677, 1.6, 2.41], [4.571, 2.588, 3.765], [9.761, 8.909, 6.805], [10.392, 7.865, 0.688], [5.876, 4.094, 1.654], [2.228, 7.669, 8.754]]}}, "run_times": ["melt and quench on the learned potential PET-MAD-S 1.6 (with VASP's single points, to correct its pressure), 6 runs (98 atoms): 7,545 to 11,417 s each on 4 vCPUs (AMD EPYC).", "r²SCAN+rVV10 relaxation in VASP, 6 runs (98 atoms): 342 to 1,511 s each on 16 vCPUs (AMD EPYC, Intel Xeon).", "r²SCAN response to a field in VASP, 4 runs (98 atoms): 1,563 to 3,011 s each on 16 vCPUs (AMD EPYC, Intel Xeon).", "r²SCAN+rVV10 force constants in VASP, 4 runs (98 atoms): 819 to 1,510 s each on 16 vCPUs (AMD EPYC, Intel Xeon).", "r²SCAN+rVV10 elastic constants in VASP, 5 runs (98 atoms): 1,342 to 3,623 s each on 16 vCPUs (AMD EPYC, Intel Xeon).", "HSE06 levels in VASP, 4 runs (98 atoms): 226 to 562 s each on 16 vCPUs (AMD EPYC, Intel Xeon).", "r²SCAN optical spectrum in VASP, 4 runs (98 atoms): 902 to 1,670 s each on 16 vCPUs (AMD EPYC).", "r²SCAN+rVV10 elastic constants in VASP, with no result: 3,242 s on 16 vCPUs (AMD EPYC)."]}